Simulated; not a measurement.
{"formula": "Mg4Pd5Ga", "space_group": "P4/mmm", "property": "orbital make-up of the electronic states", "method": {"name": "r²SCAN, with Löwdin's projections of the states", "program": "our DFT code", "known_error": "In our tests on 61 crystals, our DFT code and VASP agreed within 0.05 eV on a centre and 1 point on a share nine times in ten, but another choice of orbitals often changes a share by 10 to 60% of itself, and typically moves a centre by 0.1 eV, or by 0.3 for an early metal's d and 0.7 for a metal's p."}, "notes": ["Our DFT code projects the states on free atoms' orbitals, made orthogonal by Löwdin's method, and our own script averages over energy, so counts and shares are approximate.", "A shell's centre is the mean energy of the middle 80% of its filled states, over all its element's atoms, and its marks are the means around their 10% and 90% points. Its count includes its share of the bonds, so a formally empty shell has one too.", "Energies are from the Fermi level, and states are counted down to −12 eV, or −17 for Ga 4s and Ga 4p. A shell may have gaps between its marks, so its centre is a mean and needn't be a level. Weight in a distant band can pull a mark far out, and the centre too.", "Densities of states are of both spins, and are converged to about 5%, except beside narrow peaks and in dips. Those at the Fermi level are averaged over about 0.1 eV, so beside a steep edge they take in its tail."], "caution": "Some of these results are doubtful; see the notes after them.", "structure": {"cell": {"a": 3.078, "c": 16.317}, "sites": [["Mg", "2g", 0, 0, 0.1019], ["Mg", "2g", 0, 0, 0.3043], ["Pd", "1c", 0.5, 0.5, 0], ["Pd", "2h", 0.5, 0.5, 0.2037], ["Pd", "2h", 0.5, 0.5, 0.4102], ["Ga", "1b", 0, 0, 0.5]], "relaxed_in": "r²SCAN", "starting_structure": "a calculated one from the Alexandria database"}, "values": {"filled_shells": {"Pd 4d": {"electrons_per_atom": 9.6, "centre_eV": -3.39, "lower_mark_eV": -4.8, "upper_mark_eV": -2.2}, "Ga 4s": {"electrons_per_atom": 1.1, "centre_eV": -7.5, "lower_mark_eV": -9.8, "upper_mark_eV": -2.3}, "Ga 4p": {"electrons_per_atom": 2.3, "centre_eV": -3.99, "lower_mark_eV": -7.7, "upper_mark_eV": -0.6}}, "states_at_the_fermi_level_per_eV_per_atom": 0.37, "mean_states_per_eV_per_atom_in_ranges_from_the_fermi_level": {"−1.5 to 0 eV": 0.27, "−0.3 to 0 eV": 0.31, "0 to 0.3 eV": 0.36, "0 to 1.5 eV": 0.31}, "shares_at_the_fermi_level_percent": {"Pd 4d": 31, "Ga 4p": 11, "Ga 4s": 2, "the rest": 56}, "states_at_the_fermi_level_per_eV_per_atom_of_its_element": {"Pd 4d": 0.22, "Ga 4s": 0.088, "Ga 4p": 0.39}}, "ground_state": {"method": "r²SCAN", "program": "our DFT code", "energy_above_hull_meV_per_atom": 15, "magnetic_order": "none"}, "notes_on_the_results": {"notes": ["Within 1.5 eV of the Fermi level the density of states, per eV and atom and averaged over about 0.1 eV, is highest (0.37) at +0.05 eV. Within 1.5 eV of the Fermi level it is lowest (0.19) at −1.05 eV.", "The rest of the states lies in shells that aren't named, such as most elements' outer s, or in no orbital, as between the atoms. At the Fermi level it is so large that the named shells are a poor description. Most metals' empty p shells aren't projected on, so their neighbours' counts and shares take in part of that weight."]}, "run_times": {"this_property": ["Our DFT code, r²SCAN single point with density of states (10 atoms, 432 k-points, 1,764-point k-mesh for the density of states): 14 s on 16 vCPUs (AMD EPYC)."]}}